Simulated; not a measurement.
{"formula": "Ca8B3N8", "space_group": "C2/m", "property": "magnetic ground state among collinear orders", "method": {"name": "r²SCAN", "program": "dft", "known_error": "On metals with no moment on V to Ni or in an f shell in our tests, it told rightly whether a magnet has a net moment or is an antiferromagnet in 4 of 7, gave moments to 7 of 18 that have no magnetic order, and made weak magnets' moments several times too large. Its competing phases and elements may have used any of our builds. Put on one zero, their energies agreed within 0.13 meV per atom in nine of ten, but about one magnetic run in fifty ended in another state."}, "notes": ["The moments are spins alone, and a site's is that within a sphere whose radius is about 0.4 of its atom's shortest bond.", "A label such as Ca4 counts that element's sites, in the structure's order.", "The polarisation is averaged over about 0.1 eV.", "r²SCAN can give a metal moments that are too large, or that the real one lacks, and can choose the wrong order."], "caution": "Some of these results are doubtful; see the notes after them.", "values": {"magnetic_order": "ferromagnetic", "kind_of_order_is_decided_in_this_method": false, "net_moment_μB_per_formula_unit": 0.9, "magnetisation_T": 0.038, "site_moments_μB": {"Ca4": 0.04, "N1": 0.03}, "spin_polarisation_at_fermi_level_percent": 61, "list_of_orders": [{"order": "parallel spins", "energy_meV_per_magnetic_atom": 0}, {"order": "no moments", "energy_meV_per_magnetic_atom": 35}]}, "structure": {"cell": {"a": 17.008, "b": 4.892, "c": 6.853, "beta": 106.93}, "sites": [["Ca", "4i", 0.1035, 0, 0.4407], ["Ca", "4i", 0.1749, 0, 0.9818], ["Ca", "4i", 0.3016, 0, 0.6894], ["Ca", "4i", 0.4661, 0, 0.2397], ["B", "2a", 0, 0, 0], ["B", "4i", 0.3119, 0, 0.2974], ["N", "4i", 0.0204, 0, 0.822], ["N", "4i", 0.2267, 0, 0.3327], ["N", "4i", 0.3202, 0, 0.0863], ["N", "4i", 0.3892, 0, 0.4825]], "relaxed_in": "r²SCAN", "starting_structure": "a calculated one from the Alexandria database"}, "ground_state": {"method": "r²SCAN", "program": "dft", "energy_above_hull_meV_per_atom": 81}, "notes_on_the_results": {"notes": ["By their coarse meshes of k-points, the list's energies can be several meV off.", "The magnetic order is undecided, since no order with opposed spins was tried. The values are for parallel spins.", "This is the lowest state found from two collinear starts. The list's distances and energies, per magnetic atom, are from rougher runs with fewer k-points, on the structure relaxed from parallel spins. With the two compared states relaxed and with the full k-points, the best other state lies 32 meV per magnetic atom higher. Most of the moment lies outside the spheres of the atoms that count as magnetic, so these energies aren't couplings between those atoms' spins. The atoms that count as magnetic here are 1/4 of the Ca and 1/4 of the N.", "The majority spin has a gap of 0.20 eV, with the Fermi level within 0.05 eV of its lower edge.", "The ground state's bands, in r²SCAN, touch or overlap only slightly, and that functional can close a real gap."]}}